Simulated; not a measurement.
{"formula": "CaLaAu2", "space_group": "Amm2", "property": "relaxed structure and formation energy", "method": {"name": "r²SCAN", "program": "our DFT code", "known_error": "On alloys and other crystals with few anions or none in our tests, it missed measured formation enthalpies by 0.05 eV per atom and volumes by 1.5% on average. Its competing phases and elements may have used any of our builds. Put on one zero, their energies agreed within 0.13 meV per atom in nine of ten, but about one magnetic run in fifty ended in another state."}, "notes": ["A learned potential took the relaxation's first steps, and DFT finished it. No distortion of lower symmetry was looked for, except any that an order of spins or orbitals brings, so the crystal may be unstable against one.", "The values with spin–orbit coupling rest on a further run, with no atom moved. All the others leave it out. In our tests on six compounds, our DFT code and VASP differed by 0.01 eV per atom on average in the coupling's effect on the formation energy.", "The hull is built from a list of measured and predicted phases of these elements, in the same method. Most of those were relaxed by a learned potential and then loosely by DFT, which in a few left the potential's cell as it was.", "In our tests the cohesive energies of 22 transition metals missed by 0.4 eV per atom on average, and a compound carries its elements' errors in proportion.", "The states at the Fermi level are averaged over about 0.1 eV.", "A label such as Au1 counts that element's sites, in the structure's order.", "The formation energy is relative to fcc Ca, double hcp La and fcc Au."], "structure": {"cell": {"a": 4.756, "b": 4.009, "c": 11.114}, "sites": [["Ca", "2a", 0, 0, 0], ["La", "2b", 0.5, 0, 0.2726], ["Au", "2a", 0, 0, 0.7217], ["Au", "2b", 0.5, 0, 0.5524]], "relaxed_in": "r²SCAN", "before_relaxation": {"source": "a calculated one from the Alexandria database", "space_group": "Amm2", "cell": {"a": 4.779, "b": 4.027, "c": 11.186}, "sites": [["Ca", "2a", 0, 0, 0], ["La", "2b", 0.5, 0, 0.2723], ["Au", "2a", 0, 0, 0.7237], ["Au", "2b", 0.5, 0, 0.5517]]}}, "values": {"formation_energy_eV_per_atom": -0.872, "energy_above_hull_meV_per_atom": 10, "cohesive_energy_eV_per_atom": 4.09, "band_gap_eV": 0.0, "states_at_fermi_level_per_eV_per_atom": 0.72, "unenhanced_sommerfeld_coefficient_mJ_per_K2_per_mol_of_atoms": 1.69, "density_g_per_cm3": 8.98, "volume_Å3_per_atom": 26.49, "magnetic_order": "none", "formation_energy_with_spin_orbit_eV_per_atom": -0.894, "band_gap_with_spin_orbit_eV": 0.0, "states_at_fermi_level_with_spin_orbit_per_eV_per_atom": 0.67, "dimensions_of_bonding": 3, "is_polar": true, "nearest_neighbours_Å": {"Au–Au": 3.03, "Ca–Au": 3.09, "La–Au": 3.11}, "neighbours": {"Ca": "7 Au (1 at 3.09, 4 at 3.16 and 2 at 3.18 Å)", "La": "7 Au (1 at 3.11 and 6 at 3.16 Å), 6 Ca (2 at 3.85 and 4 at 4.01 Å) and 2 La at 4.01 Å", "Au1": "2 Au at 3.03 Å, 3 Ca (1 at 3.09 and 2 at 3.18 Å) and 4 La at 3.16 Å", "Au2": "2 Au at 3.03 Å, 3 La (1 at 3.11 and 2 at 3.16 Å) and 4 Ca at 3.16 Å"}, "lowest_mixture_of_other_formulas": [{"formula": "LaAu", "space_group": "Cmcm", "share_of_atoms": 0.5, "formation_energy_eV_per_atom": -0.9, "structure_is_from": "the Materials Project"}, {"formula": "CaAu", "space_group": "P2_1/m", "share_of_atoms": 0.5, "formation_energy_eV_per_atom": -0.853, "structure_is_by_analogy": true}], "energy_above_that_mixture_meV_per_atom": 4}, "notes_on_the_results": {"notes": ["The crystal lies 10 meV per atom above another structure of this formula, one built by analogy with a form of LaEuAu₂, in space group P2_1/m. That structure has a formation energy of −0.883 eV per atom and 26.5 Å³ per atom, and is listed with 8 atoms in its primitive cell. On its own mesh of k-points, that structure's gap is zero in r²SCAN.", "No lower state came from starting with parallel or opposed spins."]}, "run_times": {"relaxation_and_ground_state": ["The learned potential PET-MAD, first guess at the structure, which DFT may not use (4 atoms): 17 s on 4 vCPUs (AMD EPYC).", "Our DFT code, r²SCAN single point, 8 runs: from 4 s (4 atoms, 320 k-points, light settings) to 48 s (8 atoms, 160 k-points, spin-polarised, light settings) on 4 vCPUs, summing to 3.2 min.", "Our DFT code, r²SCAN single point, 2 runs (8 atoms, 192 k-points, spin-polarised, light settings): 10 to 29 s each on 16 vCPUs.", "Our DFT code, r²SCAN relaxation (4 atoms, 420 k-points, 5 steps): 21 s on 4 vCPUs (Intel Xeon).", "Our DFT code, r²SCAN relaxation (4 atoms, 1,920 k-points, 5 steps): 21 s on 16 vCPUs (Intel Xeon).", "Our DFT code, r²SCAN single point with band energies (4 atoms, 420 k-points, bands at 318 k-points): 38 s on 4 vCPUs (Intel Xeon).", "Our DFT code, r²SCAN single point with density of states (4 atoms, 1,296 k-points): 32 s on 4 vCPUs (Intel Xeon).", "Our DFT code, r²SCAN+SOC single point with density of states (4 atoms, 1,296 k-points): 46 s on 16 vCPUs (Intel Xeon).", "Together these used 48 vCPU-minutes."]}}